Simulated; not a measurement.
{"formula": "BaMgZnV2O8", "space_group": "Iba2", "property": "relaxed structure and formation energy", "method": {"name": "r²SCAN", "program": "dft", "known_error": "On oxides and halides in our tests, it missed measured formation enthalpies by 0.07 eV per atom and volumes by 1% on average. Its competing phases and elements may have used any of our builds. Put on one zero, their energies agreed within 0.13 meV per atom in nine of ten, but about one magnetic run in fifty ended in another state."}, "notes": ["A learned potential took the relaxation's first steps, and DFT finished it. No distortion of lower symmetry was looked for, except any that an order of spins or orbitals brings, so the crystal may be unstable against one.", "The hull is built from a list of measured and predicted phases of these elements, in the same method. Most of those were relaxed by a learned potential and then loosely by DFT, which in a few left the potential's cell as it was.", "In our tests the cohesive energies of 22 transition metals missed by 0.4 eV per atom on average, and a compound carries its elements' errors in proportion.", "A label such as V1 counts that element's sites, in the structure's order.", "Our list of phases has no other structure of this formula, so none was compared.", "The relaxed crystal is itself among the listed phases, one from the Materials Project.", "In our tests on thirteen oxides of pentavalent V, the gap in r²SCAN was from 13% narrower than the measured one to 30% wider, and more often wider."], "structure": {"cell": {"a": 8.422, "b": 12.449, "c": 12.438}, "sites": [["Ba", "8c", 0.1247, 0.2499, 0], ["Mg", "8c", 0.1262, 0.0819, 0.33], ["Zn", "8c", 0.1241, 0.4179, 0.6664], ["V", "4a", 0, 0, 0.0791], ["V", "4b", 0, 0.5, 0.4187], ["V", "8c", 0.249, 0.1697, 0.7496], ["O", "8c", 0.0966, 0.0867, 0.4969], ["O", "8c", 0.0972, 0.4127, 0.5007], ["O", "8c", 0.1171, 0.0908, 0.8219], ["O", "8c", 0.1179, 0.4074, 0.1757], ["O", "8c", 0.1328, 0.0732, 0.1574], ["O", "8c", 0.1319, 0.4269, 0.8409], ["O", "8c", 0.1517, 0.2512, 0.662], ["O", "8c", 0.1548, 0.2478, 0.3363]], "relaxed_in": "r²SCAN", "before_relaxation": {"source": "a calculated one from the Materials Project", "space_group": "Iba2", "cell": {"a": 8.576, "b": 12.655, "c": 12.652}, "sites": [["Ba", "8c", 0.125, 0.25, 0], ["Mg", "8c", 0.1257, 0.0819, 0.3311], ["Zn", "8c", 0.1246, 0.4183, 0.6679], ["V", "4a", 0, 0, 0.0793], ["V", "4b", 0, 0.5, 0.4199], ["V", "8c", 0.2498, 0.1702, 0.7503], ["O", "8c", 0.0963, 0.0876, 0.4972], ["O", "8c", 0.0966, 0.412, 0.5019], ["O", "8c", 0.1165, 0.0917, 0.8228], ["O", "8c", 0.1172, 0.4073, 0.1765], ["O", "8c", 0.1327, 0.0732, 0.1581], ["O", "8c", 0.1335, 0.4268, 0.8425], ["O", "8c", 0.1534, 0.252, 0.6619], ["O", "8c", 0.1537, 0.2473, 0.3375]]}}, "values": {"formation_energy_eV_per_atom": -2.735, "energy_above_hull_meV_per_atom": 0, "cohesive_energy_eV_per_atom": 5.6, "band_gap_eV": 3.55, "gap_is_direct": false, "least_direct_gap_eV": 3.58, "density_g_per_cm3": 4.65, "volume_Å3_per_atom": 12.54, "magnetic_order": "none", "dimensions_of_bonding": 3, "is_polar": true, "nearest_neighbours_Å": {"V–O": 1.69, "Mg–O": 2.04, "Zn–O": 2.05, "Ba–O": 2.76}, "neighbours": {"Ba": "12 O at 2.76 to 3.11 Å [BaO₁₂ cuboctahedron]", "Mg": "6 O at 2.04 to 2.15 Å [MgO₆ octahedron, angles 84 to 95°]", "Zn": "6 O at 2.05 to 2.18 Å [ZnO₆ octahedron, angles 84 to 95°]", "V1, V2 and V3": "4 O at 1.69 to 1.74 Å [VO₄ tetrahedron, angles 106 to 112°]", "O1 and O8": "1 V at 1.69 to 1.70 Å, 1 Mg at 2.08 to 2.09 Å and 2 Ba (1 at 2.76 and 1 at 3.11 Å)", "O2": "1 V at 1.70 Å, 1 Zn at 2.08 Å (V–O–Zn 129°) and 2 Ba at 2.76 and 3.10 Å", "O3": "1 V at 1.73 Å, 2 Mg at 2.05 and 2.15 Å and 1 Ba at 2.97 Å", "O4": "1 V at 1.74 Å, 2 Zn at 2.05 and 2.18 Å and 1 Ba at 2.94 Å", "O5 and O6": "1 V at 1.73 to 1.74 Å, 1 Zn at 2.05 to 2.17 Å, 1 Mg at 2.04 to 2.15 Å and 1 Ba at 2.95 to 2.96 Å", "O7": "1 V at 1.70 Å, 1 Zn at 2.09 Å (V–O–Zn 129°) and 2 Ba at 2.76 and 3.08 Å"}, "shortest_distances_of_other_pairs_Å": {"Zn–Zn": 2.92, "Mg–Zn": 2.93, "Mg–Mg": 2.95, "Zn–V": 3.41, "Mg–V": 3.42, "Ba–V": 3.43, "Ba–Zn": 3.61, "Ba–Mg": 3.64, "V–V": 3.65}, "lowest_mixture_of_other_formulas": [{"formula": "BaMg2V2O8", "space_group": "I4_1/acd", "share_of_atoms": 0.5, "formation_energy_eV_per_atom": -2.963, "structure_is_from": "the Materials Project"}, {"formula": "Zn3V2O8", "space_group": "Cmce", "share_of_atoms": 0.25, "formation_energy_eV_per_atom": -2.151, "structure_is_from": "the Materials Project"}, {"formula": "Ba2ZnV2O8", "space_group": "P2_1/c", "share_of_atoms": 0.25, "formation_energy_eV_per_atom": -2.838, "structure_is_from": "the Materials Project"}], "energy_above_that_mixture_meV_per_atom": -6}, "notes_on_the_results": {"notes": ["Through its 12 O, Ba shares faces with 2 Ba, 2 Mg and 2 Zn, edges with 4 V, and corners with 2 Mg, 2 Zn and 4 V. Through its 6 O, Mg shares faces with 2 Ba, edges with 1 Mg and 1 Zn, and corners with 2 Ba and 6 V. Through its 6 O, Zn shares faces with 2 Ba, edges with 1 Mg and 1 Zn, and corners with 2 Ba and 6 V. Through its 4 O, V1 shares edges with 2 Ba, and corners with 2 Ba, 4 Mg and 2 Zn. Through its 4 O, V2 shares edges with 2 Ba, and corners with 2 Ba, 2 Mg and 4 Zn. Through its 4 O, V3 shares edges with 2 Ba, and corners with 2 Ba, 3 Mg and 3 Zn.", "The formation energy is relative to bcc Ba, hcp Mg, hcp Zn, bcc V and O₂ molecules.", "No moments survive from a start with parallel spins.", "The band gap is indirect, from the zone-boundary point k = (0, 0.5, 0.5) to Γ. The least direct gap lies at Γ. Here k is in the reciprocal axes of the conventional cell."]}, "run_times": {"relaxation_and_ground_state": ["The learned potential PET-OMat, first guess at the structure, which DFT may not use (52 atoms): 16 s on 4 vCPUs (AMD EPYC).", "r²SCAN single point, 2 runs (52 atoms): 30 s (75 k-points) and 31 s (3×3×3 k-mesh, spin-polarised) on 16 vCPUs (AMD EPYC).", "r²SCAN relaxation (52 atoms, 3×3×3 k-mesh, 6 steps): 26 s on 16 vCPUs (AMD EPYC).", "r²SCAN single point with band energies, 3 runs (52 atoms, 3×3×3 k-mesh): from 22 s (bands at 9 k-points) to 42 s (bands at 38 k-points) on 16 vCPUs (AMD EPYC), summing to 88 s.", "Together these used 48 vCPU-minutes."]}}